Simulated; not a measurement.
{"formula": "LiFe2I6", "space_group": "C2/c", "property": "relaxed structure and formation energy", "method": {"name": "r²SCAN+U+rVV10 (U = 2.5 eV on Fe)", "program": "our DFT code", "known_error": "On oxides and halides with a U in our tests, it missed measured formation enthalpies by 0.03 eV per atom and volumes by 2% on average. Its competing phases and elements may have used any of our builds. Put on one zero, their energies agreed within 0.13 meV per atom in nine of ten, but about one magnetic run in fifty ended in another state."}, "notes": ["A learned potential took the relaxation's first steps, and DFT finished it. No distortion of lower symmetry was looked for, except any that an order of spins or orbitals brings, so the crystal may be unstable against one.", "The values with spin–orbit coupling rest on a further run, with no atom moved and the spins started along c. All the others leave it out. In our tests on six compounds, our DFT code and VASP differed by 0.01 eV per atom on average in the coupling's effect on the formation energy.", "The hull is built from a list of measured and predicted phases of these elements, in the same method. Most of those were relaxed by a learned potential and then loosely by DFT, which in a few left the potential's cell as it was.", "The energies of the metals with a U, and of O₂, F₂ and Cl₂, each have a shift that is fitted to measured formation enthalpies.", "A label such as I1 counts that element's sites, in the structure's order.", "The formation energy is relative to bcc Li, Fe's fitted energy and solid I₂.", "Our list of phases has no other structure of this formula, so none was compared.", "In our tests on five chlorides and bromides, the gap in r²SCAN with a U was up to 1.5 eV too narrow.", "With spin–orbit coupling a gap in r²SCAN+U+rVV10 is usually too narrow, so it needn't be nearer the real one than the gap without.", "r²SCAN+U+rVV10 can choose the wrong magnetic order, or give one to a crystal that really has none."], "caution": "Some of these results are doubtful; see the notes after them.", "structure": {"cell": {"a": 10.388, "b": 10.056, "c": 14.133, "beta": 110.86}, "sites": [["Li", "4e", 0, 0.1943, 0.25], ["Fe", "8f", 0.2296, 0.1402, 0.9214], ["I", "8f", 0.0547, 0.3331, 0.9116], ["I", "8f", 0.1254, 0.0869, 0.4373], ["I", "8f", 0.2091, 0.365, 0.2401]], "relaxed_in": "r²SCAN+U+rVV10 (U = 2.5 eV on Fe)", "before_relaxation": {"source": "a calculated one from the Alexandria database", "space_group": "C2/c", "cell": {"a": 10.86, "b": 10.65, "c": 14.598, "beta": 109.27}, "sites": [["Li", "4e", 0, 0.1587, 0.25], ["Fe", "8f", 0.2393, 0.1539, 0.9258], ["I", "8f", 0.0612, 0.3248, 0.915], ["I", "8f", 0.138, 0.0622, 0.4325], ["I", "8f", 0.1867, 0.3317, 0.2232]]}}, "values": {"formation_energy_eV_per_atom": -0.509, "energy_above_hull_meV_per_atom": 81, "band_gap_eV": 0.98, "gap_is_direct": false, "least_direct_gap_eV": 1.03, "density_g_per_cm3": 4.24, "volume_Å3_per_atom": 38.32, "magnetic_order": "antiferromagnetic", "kind_of_order_is_decided_in_this_method": true, "net_moment_μB_per_formula_unit": 0.0, "formation_energy_with_spin_orbit_eV_per_atom": -0.497, "band_gap_with_spin_orbit_eV": 0.8, "dimensions_of_bonding": 3, "is_polar": false, "nearest_neighbours_Å": {"Fe–I": 2.57, "Li–I": 2.72}, "neighbours": {"Li": "4 I (2 at 2.72 and 2 at 2.81 Å) [LiI₄ tetrahedron, angles 100 to 133°]", "Fe": "4 I (1 at 2.57, 1 at 2.58 and 2 at 2.63 Å) and 1 Fe at 3.05 Å [FeI₄ tetrahedron, angles 105 to 113°]", "I1": "2 Fe at 2.63 Å (71° apart)", "I2": "1 Fe at 2.57 Å and 1 Li at 2.72 Å", "I3": "1 Fe at 2.58 Å and 1 Li at 2.81 Å"}, "lowest_mixture_of_other_formulas": [{"formula": "FeI2", "space_group": "C2/m", "share_of_atoms": 0.667, "formation_energy_eV_per_atom": -0.431, "structure_is_from": "the Materials Project"}, {"formula": "LiI", "space_group": "Fm-3m", "share_of_atoms": 0.222, "formation_energy_eV_per_atom": -1.365, "structure_is_from": "the Materials Project"}, {"formula": "I2", "share_of_atoms": 0.111}], "energy_above_that_mixture_meV_per_atom": 81}, "notes_on_the_results": {"notes": ["The crystal's relaxation moved far from the starting structure.", "Through its 4 I, Li shares corners with 4 Fe. Through its 4 I, Fe shares an edge with 1 Fe, and corners with 2 Li.", "Occupations of the d shells' natural orbitals, out of 1 for each spin, with U = 2.5 eV on Fe: Fe, majority 1.00 × 5 and minority 0.68, 0.24, 0.15, 0.12, 0.07.", "The band gap is indirect, from Γ to the zone-boundary point k = (1, 0, −0.5). The least direct gap lies at a point near k = (0.02, 0.11, 0.2). Here k is in the reciprocal axes of the conventional cell.", "Its band edges weren't searched for again with spin–orbit coupling, so its gap with that may be too wide."]}, "run_times": {"relaxation_and_ground_state": ["The learned potential PET-OMat, first guess at the structure, which DFT may not use (18 atoms): 7 s on 4 vCPUs (AMD EPYC).", "Our DFT code, r²SCAN+U+rVV10 single point, 12 runs: from 13 s (18 atoms, 18 k-points, spin-polarised) to 2.1 min (18 atoms, 72 k-points, spin-polarised) on 16 vCPUs, summing to 7.2 min.", "Our DFT code, r²SCAN+U+rVV10 relaxation, 6 runs (18 atoms, spin-polarised): from 31 s (30 k-points, 2 steps) to 10 min (30 k-points, 10 steps) on 16 vCPUs (Intel Xeon), summing to 18 min.", "Our DFT code, r²SCAN+U+rVV10 single point, 2 runs (36 atoms, 18 k-points, spin-polarised, light settings): 19 to 23 min each on 16 vCPUs (Intel Xeon).", "Our DFT code, r²SCAN+U+rVV10 single point with band energies, 3 runs (18 atoms, spin-polarised): from 47 s (24 k-points, bands at 17 k-points) to 2.9 min (60 k-points, bands at 126 k-points) on 16 vCPUs (Intel Xeon), summing to 6.4 min.", "Our DFT code, r²SCAN+U+rVV10+SOC single point with band energies (18 atoms, 24 k-points, bands at 17 k-points): 1.7 min on 16 vCPUs (Intel Xeon).", "Together these used 20 vCPU-hours."]}}